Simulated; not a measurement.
{"formula": "LaTe", "space_group": "Fm-3m", "property": "the elastic constants, and the bulk, shear and Young's moduli", "method": {"name": "small strains, starting from the crystal as relaxed in AM05", "program": "VASP 6.6.1", "run_in": "AM05", "as_run": ["VASP strained the relaxed crystal, in AM05."], "in_general": "The cell is strained slightly along each independent direction, its atoms are relaxed, and the elastic constants are read from the stresses, in the ground state's own method and magnetic order. The moduli are Hill's means for a dense polycrystal at 0 K. They say how a perfect crystal gives at first, and nothing of when it yields or breaks. Our DFT code, VASP or ABINIT gives the forces and stresses, and our own scripts fit the constants to them. Outside our DFT code they also relax the atoms, and they correct VASP's stress for its cutoff."}, "notes": ["VASP strained the relaxed crystal, in AM05."], "caution": "Some of these results are doubtful; see the notes after them.", "values": {"bulk_modulus_in_GPa": 60, "shear_modulus_in_GPa": 23, "Young's_modulus_in_GPa": 61}, "structure": {"cell": {"a": 6.397}, "sites": [["La", "4a", 0, 0, 0], ["Te", "4b", 0.5, 0.5, 0.5]], "relaxed_in": "AM05", "starting_structure": "a measured one from the Crystallography Open Database"}, "notes_on_the_results": {"notes": ["Elastic constants in GPa (atoms relaxed under strains of about 2%): C₁₁ = 156, C₁₂ = 12.4, C₄₄ = 8.0.", "A polycrystal, by Hill's mean: bulk modulus 60.2 GPa, shear modulus 22.9 GPa, Young's modulus 61.0 GPa, Poisson's ratio 0.33. The crystal is so anisotropic that the mean is only a rough guide, since Reuss's and Voigt's bounds put the shear modulus between 12.4 and 33.5 GPa."]}, "run_times": {"this_calculation": ["The learned potential PET-OMat, finite-difference Hessian to precondition DFT's relaxation, 2 runs (2 atoms): 1 to 2 s each on 4 vCPUs (AMD EPYC).", "VASP, AM05 relaxation in a fixed cell for the elastic constants, 2 runs (2 atoms, 18×18×18 k-mesh, 1 step): 51 to 55 s each on 16 vCPUs.", "Together these used 28 vCPU-minutes."]}}